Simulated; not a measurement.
{"formula": "C12H28Cl2CuN4O10", "space_group": "P-1", "property": "Bader charges", "method": {"name": "r²SCAN+rVV10, with Bader's analysis of the density", "program": "our DFT code", "known_error": "In our tests on over 100 crystals, our DFT code's and VASP's mean charges of an element differed by 0.01 e in the median, and by about 0.3 e at most, in perchlorates, where our DFT code's match a calculation with all the electrons."}, "notes": ["Sites are numbered by element in the order of the structure's list, and are given only where an element's atoms differ by 0.05 e or more.", "A Bader charge is not an oxidation state: in a salt it's usually smaller, and in an alloy it also counts how the atoms share the space.", "Our own script averages the atoms' charges, and gives any maximum of the density on a bond between two like atoms of a non-metal or metalloid to those atoms.", "The remaining notes are on the crystal's structure and ground state.", "Without a U, the gap in r²SCAN+rVV10 of a compound with moments on an open d shell can be several times too narrow.", "r²SCAN+rVV10 can choose the wrong magnetic order, or give one to a crystal that really has none."], "caution": "The crystal's structure or ground state is in some doubt; see the notes after the results.", "values": {"mean_charges_e": {"N": -1.12, "H": 0.18, "Cu": 1.01, "C": 0.2, "O": -1.07, "Cl": 3.3}, "charges_of_unlike_sites_e": {"H1": 0.04, "H2": 0.02, "H3": 0.43, "H4": 0.44, "H5": 0.04, "H6": -0.01, "H7": 0.03, "H8": 0.02, "H9": 0.42, "H10": 0.6, "H11": 0.44, "H12": 0.04, "H13": 0.04, "H14": 0.04, "C1": 0.01, "C2": 0.54, "C3": -0.01, "C4": 0.33, "C5": 0.33, "C6": 0.01, "O1": -1.15, "O2": -1.06, "O3": -1.05, "O4": -1.05, "O5": -1.05}, "mean_basin_volumes_Å3": {"N": 12.0, "H": 5.0, "Cu": 12.0, "C": 7.1, "O": 15.8, "Cl": 5.3}}, "structure": {"cell": {"a": 6.894, "b": 8, "c": 9.438, "alpha": 105.42, "beta": 107.68, "gamma": 99.82}, "sites": [["N", "2i", 0.0562, 0.957, 0.2095], ["N", "2i", 0.2436, 0.2257, 0.1012], ["H", "2i", 0.018, 0.3026, 0.4924], ["H", "2i", 0.0613, 0.4898, 0.1765], ["H", "2i", 0.0783, 0.126, 0.7964], ["H", "2i", 0.1659, 0.885, 0.2188], ["H", "2i", 0.1539, 0.535, 0.3827], ["H", "2i", 0.1641, 0.8103, 0.867], ["H", "2i", 0.1763, 0.0532, 0.4577], ["H", "2i", 0.1827, 0.8966, 0.6378], ["H", "2i", 0.2349, 0.3039, 0.0312], ["H", "2i", 0.2773, 0.5508, 0.7921], ["H", "2i", 0.3764, 0.1833, 0.1043], ["H", "2i", 0.3924, 0.3411, 0.4984], ["H", "2i", 0.4249, 0.4556, 0.2954], ["H", "2i", 0.4532, 0.1783, 0.3658], ["Cu", "1a", 0, 0, 0], ["C", "2i", 0.0406, 0.7998, 0.6253], ["C", "2i", 0.096, 0.7077, 0.7475], ["C", "2i", 0.1001, 0.4277, 0.268], ["C", "2i", 0.1334, 0.1094, 0.3623], ["C", "2i", 0.2836, 0.3464, 0.2632], ["C", "2i", 0.33, 0.2443, 0.3786], ["O", "2i", 0.254, 0.6224, 0.7234], ["O", "2i", 0.3238, 0.5966, 0.0481], ["O", "2i", 0.3159, 0.286, 0.7799], ["O", "2i", 0.4181, 0.8078, 0.3039], ["O", "2i", 0.503, 0.9011, 0.1068], ["Cl", "2i", 0.4813, 0.755, 0.1693]], "relaxed_in": "r²SCAN+rVV10", "starting_structure": "a measured one from the Crystallography Open Database"}, "ground_state": {"method": "r²SCAN+rVV10", "program": "our DFT code", "energy_above_hull_meV_per_atom": 443, "magnetic_order": "ferromagnetic", "kind_of_order_is_decided_in_this_method": false}, "notes_on_the_results": {"notes": ["The remaining notes are on the crystal's structure and ground state.", "The magnetic order is undecided, since the lowest states are too close to rank with confidence."]}, "run_times": {"this_property": ["Our DFT code, r²SCAN+rVV10 single point with Bader charges (57 atoms, 96 k-points, spin-polarised): 2.4 min on 16 vCPUs (Intel Xeon)."]}}